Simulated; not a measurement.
{"formula": "La3YCu2O8", "space_group": "P4mm", "property": "Raman spectrum", "method": {"name": "harmonic modes at Γ, from force constants by displacements in r²SCAN", "program": "The DFT code, with our own scripts for the modes and their symmetries", "known_error": "In our tests on 11 magnets with a gap, ten of them with a U, half of 62 measured Raman lines were met within 1.2%, and nine in ten within 3.8%."}, "notes": ["Only a few kinds of bond are examined in naming a mode's motion, so it may also stretch others.", "The lines' areas aren't calculated.", "The magnetic order has less symmetry than the atoms, and the modes are averaged over its domains, so any splitting that it causes is left out.", "Scattering by magnons is left out.", "The remaining notes are on the crystal's structure and ground state.", "r²SCAN can choose the wrong magnetic order, or give one to a crystal that really has none."], "caution": "Some of these results are doubtful; see the notes after them.", "structure": {"cell": {"a": 3.952, "c": 12.393}, "sites": [["La", "1a", 0, 0, 0], ["La", "1a", 0, 0, 0.3035], ["La", "1b", 0.5, 0.5, 0.5125], ["Y", "1b", 0.5, 0.5, 0.8048], ["Cu", "1a", 0, 0, 0.6671], ["Cu", "1b", 0.5, 0.5, 0.1518], ["O", "2c", 0.5, 0, 0.1515], ["O", "2c", 0.5, 0, 0.4078], ["O", "2c", 0.5, 0, 0.665], ["O", "2c", 0.5, 0, 0.8953]], "relaxed_in": "r²SCAN", "starting_structure": "a guess, made by putting other elements into another crystal's structure, and relaxing or resizing it with learned potentials"}, "values": {"lines_allowed_by_symmetry": 26, "strongest_line_cm-1": null, "strongest_line_percent_of_area": null, "strongest_line_efficiency_1e-9_per_cm_per_sr": null, "total_efficiency_1e-9_per_cm_per_sr": null, "lines": [{"frequency_cm-1": 54, "symmetry": "E", "kinetic_energy_and_motion": "La 68%, Y 18%"}, {"frequency_cm-1": 84, "symmetry": "E", "kinetic_energy_and_motion": "Cu 47%, O 23%, La 23%"}, {"frequency_cm-1": 122, "symmetry": "E", "kinetic_energy_and_motion": "Cu 45%, La 25%, O 24%"}, {"frequency_cm-1": 123, "symmetry": "A1", "kinetic_energy_and_motion": "Cu 89%"}, {"frequency_cm-1": 131, "symmetry": "E", "kinetic_energy_and_motion": "La 67%, Y 24%"}, {"frequency_cm-1": 133, "symmetry": "A1", "kinetic_energy_and_motion": "Cu 52%, La 41%"}, {"frequency_cm-1": 141, "symmetry": "A1", "kinetic_energy_and_motion": "La 49%, Y 21%, Cu 20%"}, {"frequency_cm-1": 148, "symmetry": "E", "kinetic_energy_and_motion": "La 47%, Y 25%, Cu 18%"}, {"frequency_cm-1": 159, "symmetry": "B1", "kinetic_energy_and_motion": "O 100%"}, {"frequency_cm-1": 213, "symmetry": "A1", "kinetic_energy_and_motion": "La 74%"}, {"frequency_cm-1": 249, "symmetry": "B1", "kinetic_energy_and_motion": "O 100%"}, {"frequency_cm-1": 249, "symmetry": "A1", "kinetic_energy_and_motion": "La 58%, Y 34%"}, {"frequency_cm-1": 263, "symmetry": "A1", "kinetic_energy_and_motion": "O 75%"}, {"frequency_cm-1": 282, "symmetry": "E", "kinetic_energy_and_motion": "O 79%, Cu 19%"}, {"frequency_cm-1": 300, "symmetry": "E", "kinetic_energy_and_motion": "O 80%, Cu 19%"}, {"frequency_cm-1": 303, "symmetry": "B1", "kinetic_energy_and_motion": "O 100%"}, {"frequency_cm-1": 319, "symmetry": "E", "kinetic_energy_and_motion": "O 88%"}, {"frequency_cm-1": 328, "symmetry": "E", "kinetic_energy_and_motion": "O 85%"}, {"frequency_cm-1": 365, "symmetry": "B1", "kinetic_energy_and_motion": "O 100%"}, {"frequency_cm-1": 412, "symmetry": "A1", "kinetic_energy_and_motion": "O 89%"}, {"frequency_cm-1": 471, "symmetry": "E", "kinetic_energy_and_motion": "O 99%"}, {"frequency_cm-1": 475, "symmetry": "E", "kinetic_energy_and_motion": "O 90%; stretches Cu–O"}, {"frequency_cm-1": 480, "symmetry": "E", "kinetic_energy_and_motion": "O 97%"}, {"frequency_cm-1": 487, "symmetry": "E", "kinetic_energy_and_motion": "O 92%; stretches Cu–O"}, {"frequency_cm-1": 503, "symmetry": "A1", "kinetic_energy_and_motion": "O 97%"}, {"frequency_cm-1": 565, "symmetry": "A1", "kinetic_energy_and_motion": "O 88%"}], "optical_modes_by_where_symmetry_allows_them": {"Raman": "4B1", "Raman and infrared": "9A1 + 13E"}}, "ground_state": {"method": "r²SCAN", "program": "dft", "energy_above_hull_meV_per_atom": 17, "magnetic_order": "antiferromagnetic"}, "notes_on_the_results": {"notes": ["Those differ slightly, which adds to the error of any difference between the runs, and can by itself fail a check.", "In frozen waves, with the same functional and other k-points, the mode nearest to the one at 565 cm⁻¹ lies at 534, so that frequency is doubtful.", "No program here can calculate the response to a field of this crystal in r²SCAN.", "Its harmonic spectrum, by frozen waves, has a mode of 59i cm⁻¹ at M, so the crystal may distort at 0 K, and all of this is for the undistorted structure.", "The remaining notes are on the crystal's structure and ground state.", "Without a U, the gap in r²SCAN of a compound with moments on an open d shell can be several times too narrow."]}, "run_times": {"this_property": ["r²SCAN finite-difference Γ-point phonons with their ground state (28 atoms, 100 k-points, spin-polarised): 42 min on 16 vCPUs (Intel Xeon).", "r²SCAN finite-difference Γ-point phonons with their ground state (28 atoms, 384 k-points, spin-polarised): 6.3 h on 16 vCPUs (Intel Xeon).", "Together these used 112 vCPU-hours."]}}